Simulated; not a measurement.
{"film": "organosilicate glass (SiCOH) with one methyl group to each Si", "gas": "CH₃OH", "bond": "Si–O", "reaction": "Si–O + CH₃OH → Si–OCH₃ + H–O", "method": "Plane-wave PAW DFT in VASP 6.6.1, at Γ, in fixed periodic cells with one molecule and no spin. The learned potential PET-MAD, with D3(BJ), proposed paths from each bond's roomiest sides, chose the bonds that DFT repeats, and chose the optimiser's steps. r²SCAN+rVV10 converged every minimum and saddle on its own forces at 400 eV, and relaxed down both sides of each saddle. Vibrations, and the energies that an outcome or a doubt quotes, are also at those settings. The other energies are single points at those structures, at 600 eV and with harder PAW datasets for most non-metals, in r²SCAN+rVV10, r²SCAN, rev-vdW-DF2 and PBE0-D3(BJ), of which the last three may prefer other structures. The top and the products were also tried as a triplet and with opposed spins, in r²SCAN+rVV10.", "cells": "The film is modelled by 5 periodic cells, with no surface, which were chosen from 12 for a low energy and a wide gap. Each was built from chosen groups, with no dangling bond, by Wooten, Winer and Weaire's bond switching on our own rough springs, at a chosen 1.3 g/cm³, so its chemistry is assumed, and a deposited film has more defects. The learned potential PET-MAD-S 1.6 then relaxed each, with or without a brief anneal, and kept whichever of 70 or more local disturbances lowered it, and r²SCAN+rVV10 relaxed it to zero stress. This record uses 3 of them, with their atoms relaxed again in VASP.", "atoms_in_a_cell": {"Si": 22, "C": 22, "O": 33, "H": 66}, "check_against_measurements": "These reactions missed our check against the literature, which is thin, and covers only H₂O and H₂ at Si–O, Ge–O, Si–Si and Si–N. With zero-point energies, r²SCAN+rVV10's lowest energies of reaction were 0.5 to 1.6 eV under four measured enthalpies, in silica, a sodium silicate and amorphous silicon, with one sign right. That mean error of 1.1 eV, or 530% of their size, misses both our first mark of 35% and the looser 0.3 eV that replaced it. Looking afterwards, we found each measured value between our lowest and typical ones, so these quickly made cells' most strained bonds are probably weaker than those that such measurements see. Only two of three measured orders were right, as H₂ came out harder to free from silicon than from its nitride. Two barriers met their mark of 25% on average, which says little: H₂'s release from silicon was 36% too high, and SiO₂'s typical barrier for H₂O matched a value that a model only extrapolates from the growth of cracks.", "known_errors": "In 14 such reactions of small molecules, all four functionals put the top too low against CCSD(T), by 0.16 to 0.23 eV on average (12 to 18%). So their agreement doesn't bound the error, and a rate may be 10³ to 10⁴ times too high at 25 °C, though tunnelling would raise the true one. Their energies of reaction were 0.03 to 0.05 eV off (4 to 8%). At 26 bonds in films, none of them a sulphide or selenide, our second DFT code agreed in r²SCAN+rVV10 to about 0.01 eV (1 to 2%). So did a 2×2×2 mesh, but for In₂O₃ and silicon's Si–Si, where it was 0.05 to 0.08 eV higher (3 to 13%). The search can miss the molecule's lowest pose near a bond, which leaves a barrier too low. The rest is by the learned potential. In a cell twice as wide, tops moved by 0.05 eV on average (3%) and products by 0.08 eV (13%), mostly down. The choice of random bonds leaves a typical value unsure by about 0.2 eV (11% of a top, and 27% of an energy of reaction), and a lowest value depends on these cells' few most strained bonds. In eight cases of silicon's compounds with no metal, a search with twice the effort moved no lowest or median top or energy of reaction by over 0.07 eV (7% of their mean size).", "definitions": "The molecule H–Y splits across one of the film's bonds M–X, to give M–Y and X–H. Here M is Si, X is O, and Y is the molecule's O. Energies over the free gas include the strain of making room in a cell of fixed volume, which a surface would spare, and which can outweigh the bonds' own energies in a dense film or for a large molecule. The molecule reacts alone, inside the film. A second molecule, a surface, a charge or a radical can lower the barrier greatly. Other reactions, as where H goes to an atom that isn't bonded to M, weren't searched, and may be easier or end lower. These products too may lie lower once they have moved further apart. The top is the path's highest saddle, and the barrier counts from the lowest minimum found before it, which is usually the intact molecule near the bond or bound to M. Its way through the film to that minimum isn't included, and may be the slower step. The potential also proposed other forms of the molecule and of the products near the path's two ends, and the ways between those and the path weren't followed. The energy of reaction is that of the products' lowest form found. Where the film relaxed lower once the gas was taken away, energies count from that. Rates are for one bond, by harmonic transition-state theory, with no tunnelling or back reaction. Only the molecule, M, X and X's own H vibrate, none more softly than 60 cm⁻¹. A prefactor goes with the barrier as given, and so holds the zero-point term. The rate at 1 bar is the rate once there times the chance that a molecule is there, in equilibrium with an ideal gas, and free energies have each gas at 1 bar. The film needn't last at these temperatures.", "search": "The cells have 198 such bonds. The potential searched 24 at random, and 24 more whose tops or products were their cell's lowest in a quicker look at the rest. At the random ones it found a saddle at 24. Those counts aren't DFT's.", "summary_eV": {"the lowest top over the free gas": {"r²SCAN+rVV10": 0.95, "r²SCAN": 1.29, "rev-vdW-DF2": 0.94, "PBE0-D3(BJ)": 1.08}, "the barrier at the bond with the lowest top": {"r²SCAN+rVV10": 1.52, "r²SCAN": 1.53, "rev-vdW-DF2": 1.4, "PBE0-D3(BJ)": 1.58}, "the lowest energy of reaction": {"r²SCAN+rVV10": -0.46, "r²SCAN": -0.15, "rev-vdW-DF2": -0.42, "PBE0-D3(BJ)": -0.37}, "a typical top over the free gas": {"r²SCAN+rVV10": 1.44, "r²SCAN": 1.79, "rev-vdW-DF2": 1.45, "PBE0-D3(BJ)": 1.57, "note": "It's over 3 bonds."}, "a typical barrier": {"r²SCAN+rVV10": 1.92, "r²SCAN": 1.94, "rev-vdW-DF2": 1.83, "PBE0-D3(BJ)": 1.96, "note": "It's over 3 bonds."}, "a typical energy of reaction": {"r²SCAN+rVV10": 0.13, "r²SCAN": 0.46, "rev-vdW-DF2": 0.22, "PBE0-D3(BJ)": 0.24, "note": "It's over 3 bonds."}}, "methods_agree_on": {"the sign of the lowest energy of reaction": true, "the sign of a typical energy of reaction": true, "the order of the bonds' tops": true, "the order of their energies of reaction": true}, "bonds": [{"cell": 1, "atoms_M_and_X": [2, 48], "chosen_for": "being typical", "outcome": "The path has one saddle.", "over_the_free_gas_and_the_bare_film_eV": {"before the top": {"r²SCAN+rVV10": -0.49, "r²SCAN": -0.17, "rev-vdW-DF2": -0.38, "PBE0-D3(BJ)": -0.4}, "top": {"r²SCAN+rVV10": 1.4, "r²SCAN": 1.74, "rev-vdW-DF2": 1.41, "PBE0-D3(BJ)": 1.54}, "products": {"r²SCAN+rVV10": 0.04, "r²SCAN": 0.37, "rev-vdW-DF2": 0.16, "PBE0-D3(BJ)": 0.16}}, "barrier_eV": {"r²SCAN+rVV10": 1.89, "r²SCAN": 1.91, "rev-vdW-DF2": 1.79, "PBE0-D3(BJ)": 1.94}, "r²SCAN+rVV10": {"zero-point_energies_to_add_eV": {"before the top": 0.06, "top": -0.03, "products": 0.06}, "top's_imaginary_wavenumber_with_the_rest_of_the_film_held_per_cm": 448, "bare_film": {"M's_neighbours_Å": "O 1.62, O 1.63, O 1.63, C 1.84", "X's_neighbours_Å": "Si 1.63, Si 1.64", "angles_at_X_from_M_degrees": [130], "distances_Å": {"M–X": 1.63}, "Bader_charges": {"M": 3.15, "X": -1.64}, "gap_at_Γ_eV": {"r²SCAN+rVV10": 5.91, "PBE0-D3(BJ)": 7.65}}, "before the top": {"distances_Å": {"M–X": 1.64, "M–Y": 3.95, "Y–H": 0.97, "X–H": 1.92}, "Bader_charges": {"M": 3.15, "X": -1.64, "Y": -1.2, "H": 0.64}, "Y's_neighbours_Å": "H 0.97, C 1.42", "gap_at_Γ_eV": {"r²SCAN+rVV10": 5.28, "PBE0-D3(BJ)": 7.29}}, "top": {"distances_Å": {"M–X": 1.98, "M–Y": 1.84, "Y–H": 1.1, "X–H": 1.31}, "Bader_charges": {"M": 3.16, "X": -1.56, "Y": -1.31, "H": 0.64}, "gap_at_Γ_eV": {"r²SCAN+rVV10": 5.8, "PBE0-D3(BJ)": 7.59}}, "products": {"distances_Å": {"M–X": 3.12, "M–Y": 1.65, "Y–H": 1.74, "X–H": 0.98}, "Bader_charges": {"M": 3.15, "X": -1.47, "Y": -1.38, "H": 0.64}, "Y's_neighbours_Å": "C 1.43, Si 1.65", "gap_at_Γ_eV": {"r²SCAN+rVV10": 5.9, "PBE0-D3(BJ)": 7.66}}, "atoms_about_M_at_the_top_Å": "Si(M) 0.00 0.00 0.00; O -0.61 -1.48 0.33; O 1.54 0.06 -0.56; O(Y) -1.35 1.20 -0.36; C 0.23 0.72 1.72; O(X) -0.57 -0.20 -1.88; H(H) -1.33 0.73 -1.36; H 0.87 0.07 2.32; H -0.73 0.82 2.25; H 0.70 1.71 1.71; C -1.20 2.63 -0.33; H -0.86 2.91 0.67; H -0.46 2.95 -1.08; H -3.21 0.08 0.64; Si -0.13 0.13 -3.42; H -3.28 -0.48 -1.74; H -2.17 3.07 -0.53; C 1.10 1.51 -3.53; H -1.26 -3.02 -2.48; H -3.59 1.26 -1.91; O 0.49 -1.17 -4.13; C -3.75 0.28 -2.38; O -1.51 0.57 -4.18", "rates": {"25 °C": {"log10_prefactor_per_s": 13.6, "log10_rate_once_there_per_s": -18.4, "log10_rate_at_1_bar_per_s": -19.5, "its_range_over_the_methods": [-25.1, -19.5], "free_energy_of_reaction_eV": 0.62}, "400 °C": {"log10_prefactor_per_s": 12.8, "log10_rate_once_there_per_s": -1.4, "log10_rate_at_1_bar_per_s": -6.3, "its_range_over_the_methods": [-8.8, -6.3], "free_energy_of_reaction_eV": 1.27}, "900 °C": {"log10_prefactor_per_s": 12.5, "log10_rate_once_there_per_s": 4.4, "log10_rate_at_1_bar_per_s": -1.6, "its_range_over_the_methods": [-3.1, -1.6], "free_energy_of_reaction_eV": 2.09}}}}, {"cell": 2, "atoms_M_and_X": [3, 61], "chosen_for": "being typical", "outcome": "The path has one saddle. The barrier counts from another minimum of the molecule's, which lies 0.48 eV under the path's start.", "over_the_free_gas_and_the_bare_film_eV": {"before the top": {"r²SCAN+rVV10": -0.56, "r²SCAN": -0.24, "rev-vdW-DF2": -0.51, "PBE0-D3(BJ)": -0.49}, "top": {"r²SCAN+rVV10": 1.47, "r²SCAN": 1.82, "rev-vdW-DF2": 1.46, "PBE0-D3(BJ)": 1.61}, "products": {"r²SCAN+rVV10": 0.24, "r²SCAN": 0.58, "rev-vdW-DF2": 0.31, "PBE0-D3(BJ)": 0.38}}, "barrier_eV": {"r²SCAN+rVV10": 2.03, "r²SCAN": 2.07, "rev-vdW-DF2": 1.97, "PBE0-D3(BJ)": 2.1}, "r²SCAN+rVV10": {"zero-point_energies_to_add_eV": {"before the top": 0.04, "top": -0.06, "products": 0.06}, "top's_imaginary_wavenumber_with_the_rest_of_the_film_held_per_cm": 782, "bare_film": {"M's_neighbours_Å": "O 1.62, O 1.63, O 1.64, C 1.84", "X's_neighbours_Å": "Si 1.62, Si 1.64", "angles_at_X_from_M_degrees": [132], "distances_Å": {"M–X": 1.62}, "Bader_charges": {"M": 3.15, "X": -1.64}, "gap_at_Γ_eV": {"r²SCAN+rVV10": 5.89, "PBE0-D3(BJ)": 7.66}}, "before the top": {"distances_Å": {"M–X": 1.62, "M–Y": 5.21, "Y–H": 0.97, "X–H": 6.23}, "Bader_charges": {"M": 3.15, "X": -1.64, "Y": -1.19, "H": 0.62}, "Y's_neighbours_Å": "H 0.97, C 1.42", "gap_at_Γ_eV": {"r²SCAN+rVV10": 5.58, "PBE0-D3(BJ)": 7.62}}, "top": {"distances_Å": {"M–X": 1.92, "M–Y": 1.8, "Y–H": 1.15, "X–H": 1.26}, "Bader_charges": {"M": 3.16, "X": -1.55, "Y": -1.34, "H": 0.65}, "gap_at_Γ_eV": {"r²SCAN+rVV10": 5.74, "PBE0-D3(BJ)": 7.54}}, "products": {"distances_Å": {"M–X": 3.71, "M–Y": 1.64, "Y–H": 1.62, "X–H": 0.98}, "Bader_charges": {"M": 3.14, "X": -1.51, "Y": -1.39, "H": 0.68}, "Y's_neighbours_Å": "C 1.44, Si 1.64", "gap_at_Γ_eV": {"r²SCAN+rVV10": 5.95, "PBE0-D3(BJ)": 7.74}}, "atoms_about_M_at_the_top_Å": "Si(M) 0.00 0.00 0.00; O -0.71 1.10 -1.00; O -0.45 0.27 1.57; O(Y) 1.49 -0.78 -0.66; C -0.98 -1.60 -0.34; O(X) 1.52 1.14 0.30; H(H) 2.04 0.13 -0.24; H -2.04 -1.39 -0.53; H -0.93 -2.29 0.51; H -0.61 -2.15 -1.20; C 1.88 -2.16 -0.78; H -0.66 -0.68 -2.82; H 2.03 -0.54 2.27; H 1.52 -2.73 0.08; Si 1.87 2.73 0.12; H 1.49 -2.57 -1.71; H 2.96 -2.17 -0.81; O 0.77 3.59 0.95; H 3.56 -0.99 1.51; C 1.82 3.29 -1.63; O 3.35 2.97 0.74", "rates": {"25 °C": {"log10_prefactor_per_s": 13.8, "log10_rate_once_there_per_s": -20.5, "log10_rate_at_1_bar_per_s": -20.6, "its_range_over_the_methods": [-25.9, -20.0], "free_energy_of_reaction_eV": 0.82}, "400 °C": {"log10_prefactor_per_s": 12.8, "log10_rate_once_there_per_s": -2.4, "log10_rate_at_1_bar_per_s": -6.3, "its_range_over_the_methods": [-9.0, -6.3], "free_energy_of_reaction_eV": 1.48}, "900 °C": {"log10_prefactor_per_s": 12.6, "log10_rate_once_there_per_s": 3.8, "log10_rate_at_1_bar_per_s": -1.4, "its_range_over_the_methods": [-3.0, -1.4], "free_energy_of_reaction_eV": 2.29}}}}, {"cell": 2, "atoms_M_and_X": [19, 49], "chosen_for": "being typical", "outcome": "The path has one saddle. The barrier counts from another minimum of the molecule's, which lies 0.28 eV under the path's start.", "over_the_free_gas_and_the_bare_film_eV": {"before the top": {"r²SCAN+rVV10": -0.38, "r²SCAN": -0.03, "rev-vdW-DF2": -0.25, "PBE0-D3(BJ)": -0.28}, "top": {"r²SCAN+rVV10": 1.45, "r²SCAN": 1.8, "rev-vdW-DF2": 1.47, "PBE0-D3(BJ)": 1.56}, "products": {"r²SCAN+rVV10": 0.1, "r²SCAN": 0.43, "rev-vdW-DF2": 0.19, "PBE0-D3(BJ)": 0.17}}, "barrier_eV": {"r²SCAN+rVV10": 1.83, "r²SCAN": 1.82, "rev-vdW-DF2": 1.71, "PBE0-D3(BJ)": 1.84}, "r²SCAN+rVV10": {"zero-point_energies_to_add_eV": {"before the top": 0.07, "top": -0.02, "products": 0.07}, "top's_imaginary_wavenumber_with_the_rest_of_the_film_held_per_cm": 85, "bare_film": {"M's_neighbours_Å": "O 1.63, O 1.63, O 1.63, C 1.84", "X's_neighbours_Å": "Si 1.63, Si 1.63", "angles_at_X_from_M_degrees": [148], "distances_Å": {"M–X": 1.63}, "Bader_charges": {"M": 3.15, "X": -1.65}, "gap_at_Γ_eV": {"r²SCAN+rVV10": 5.89, "PBE0-D3(BJ)": 7.66}}, "before the top": {"distances_Å": {"M–X": 1.62, "M–Y": 3.75, "Y–H": 0.97, "X–H": 3.81}, "Bader_charges": {"M": 3.15, "X": -1.65, "Y": -1.19, "H": 0.63}, "Y's_neighbours_Å": "H 0.97, C 1.42", "gap_at_Γ_eV": {"r²SCAN+rVV10": 5.37, "PBE0-D3(BJ)": 7.35}}, "top": {"distances_Å": {"M–X": 1.93, "M–Y": 1.84, "Y–H": 1.36, "X–H": 1.09}, "Bader_charges": {"M": 3.14, "X": -1.54, "Y": -1.33, "H": 0.65}, "gap_at_Γ_eV": {"r²SCAN+rVV10": 5.51, "PBE0-D3(BJ)": 7.39}}, "products": {"distances_Å": {"M–X": 3.48, "M–Y": 1.65, "Y–H": 1.62, "X–H": 0.98}, "Bader_charges": {"M": 3.14, "X": -1.5, "Y": -1.39, "H": 0.67}, "Y's_neighbours_Å": "C 1.43, Si 1.65", "gap_at_Γ_eV": {"r²SCAN+rVV10": 5.92, "PBE0-D3(BJ)": 7.72}}, "atoms_about_M_at_the_top_Å": "Si(M) 0.00 0.00 0.00; O -0.60 -0.63 -1.40; O 1.47 -0.78 0.17; O(Y) -1.15 1.43 0.01; C -0.81 -0.69 1.55; O(X) 0.97 1.58 -0.55; H(H) -0.04 1.97 -0.56; H -1.70 -1.26 1.24; H -1.17 0.11 2.20; H -0.16 -1.36 2.11; C -2.48 1.24 -0.44; H -2.85 0.25 -0.13; H -2.52 1.29 -1.53; Si 2.11 2.77 -0.26; H -3.12 2.01 -0.01; O 3.22 2.20 0.77; H 0.23 4.33 -0.14; H -2.26 3.52 1.19; C 1.16 4.18 0.42; O 2.82 3.18 -1.66", "rates": {"25 °C": {"log10_prefactor_per_s": 13.2, "log10_rate_once_there_per_s": -17.8, "log10_rate_at_1_bar_per_s": -21.0, "its_range_over_the_methods": [-26.8, -21.0], "free_energy_of_reaction_eV": 0.69}, "400 °C": {"log10_prefactor_per_s": 12.3, "log10_rate_once_there_per_s": -1.5, "log10_rate_at_1_bar_per_s": -7.5, "its_range_over_the_methods": [-10.0, -7.5], "free_energy_of_reaction_eV": 1.35}, "900 °C": {"log10_prefactor_per_s": 12.0, "log10_rate_once_there_per_s": 4.1, "log10_rate_at_1_bar_per_s": -2.6, "its_range_over_the_methods": [-4.1, -2.6], "free_energy_of_reaction_eV": 2.18}}}}, {"cell": 3, "atoms_M_and_X": [9, 48], "chosen_for": "low products", "outcome": "The path has one saddle. The products' lowest form is 0.36 eV under the path's own end.", "over_the_free_gas_and_the_bare_film_eV": {"before the top": {"r²SCAN+rVV10": -0.11, "r²SCAN": 0.25, "rev-vdW-DF2": 0.05, "PBE0-D3(BJ)": 0.01}, "top": {"r²SCAN+rVV10": 1.64, "r²SCAN": 2.0, "rev-vdW-DF2": 1.73, "PBE0-D3(BJ)": 1.79}, "products": {"r²SCAN+rVV10": -0.46, "r²SCAN": -0.15, "rev-vdW-DF2": -0.42, "PBE0-D3(BJ)": -0.37}}, "barrier_eV": {"r²SCAN+rVV10": 1.75, "r²SCAN": 1.75, "rev-vdW-DF2": 1.67, "PBE0-D3(BJ)": 1.78}, "r²SCAN+rVV10": {"zero-point_energies_to_add_eV": {"before the top": 0.08, "top": -0.01, "products": 0.06}, "top's_imaginary_wavenumber_with_the_rest_of_the_film_held_per_cm": 517, "bare_film": {"M's_neighbours_Å": "O 1.61, O 1.61, O 1.62, O 1.63", "X's_neighbours_Å": "Si 1.63, Si 1.65", "angles_at_X_from_M_degrees": [128], "distances_Å": {"M–X": 1.63}, "Bader_charges": {"M": 3.26, "X": -1.64}, "gap_at_Γ_eV": {"r²SCAN+rVV10": 5.89, "PBE0-D3(BJ)": 7.6}}, "before the top": {"distances_Å": {"M–X": 1.63, "M–Y": 4.34, "Y–H": 0.97, "X–H": 2.96}, "Bader_charges": {"M": 3.26, "X": -1.64, "Y": -1.19, "H": 0.62}, "Y's_neighbours_Å": "H 0.97, C 1.43", "gap_at_Γ_eV": {"r²SCAN+rVV10": 5.14, "PBE0-D3(BJ)": 7.06}}, "top": {"distances_Å": {"M–X": 2.02, "M–Y": 1.82, "Y–H": 1.12, "X–H": 1.31}, "Bader_charges": {"M": 3.25, "X": -1.55, "Y": -1.3, "H": 0.64}, "gap_at_Γ_eV": {"r²SCAN+rVV10": 5.92, "PBE0-D3(BJ)": 7.66}}, "products": {"distances_Å": {"M–X": 3.84, "M–Y": 1.64, "Y–H": 1.97, "X–H": 0.97}, "Bader_charges": {"M": 3.26, "X": -1.48, "Y": -1.4, "H": 0.66}, "Y's_neighbours_Å": "C 1.43, Si 1.64", "gap_at_Γ_eV": {"r²SCAN+rVV10": 5.93, "PBE0-D3(BJ)": 7.7}}, "atoms_about_M_at_the_top_Å": "Si(M) 0.00 0.00 0.00; O -0.49 -0.49 1.47; O -0.19 1.57 -0.37; O -1.20 -0.65 -0.95; O(Y) 1.23 -1.05 -0.83; O(X) 1.84 0.47 0.69; H(H) 1.96 -0.41 -0.27; C 1.32 -2.42 -0.31; H 0.33 -2.88 -0.40; H 1.64 -2.41 0.73; Si 2.70 -0.12 1.95; O 1.65 -0.82 2.99; H 0.47 -2.52 -2.66; H 2.05 -2.95 -0.91; H 2.68 -0.92 -3.01; O 3.69 -1.29 1.36; C 3.67 1.18 2.78; H 4.04 1.88 2.04", "rates": {"25 °C": {"log10_prefactor_per_s": 13.8, "log10_rate_once_there_per_s": -15.9, "log10_rate_at_1_bar_per_s": -24.3, "its_range_over_the_methods": [-30.3, -24.3], "free_energy_of_reaction_eV": 0.13}, "400 °C": {"log10_prefactor_per_s": 12.9, "log10_rate_once_there_per_s": -0.3, "log10_rate_at_1_bar_per_s": -8.9, "its_range_over_the_methods": [-11.5, -8.9], "free_energy_of_reaction_eV": 0.8}, "900 °C": {"log10_prefactor_per_s": 12.6, "log10_rate_once_there_per_s": 5.1, "log10_rate_at_1_bar_per_s": -3.4, "its_range_over_the_methods": [-4.9, -3.4], "free_energy_of_reaction_eV": 1.62}}}}, {"cell": 3, "atoms_M_and_X": [18, 61], "chosen_for": "a low top", "outcome": "The path has 2 saddles.", "over_the_free_gas_and_the_bare_film_eV": {"before the top": {"r²SCAN+rVV10": -0.56, "r²SCAN": -0.24, "rev-vdW-DF2": -0.47, "PBE0-D3(BJ)": -0.49}, "top": {"r²SCAN+rVV10": 0.95, "r²SCAN": 1.29, "rev-vdW-DF2": 0.94, "PBE0-D3(BJ)": 1.08}, "products": {"r²SCAN+rVV10": 0.03, "r²SCAN": 0.36, "rev-vdW-DF2": 0.12, "PBE0-D3(BJ)": 0.1}}, "barrier_eV": {"r²SCAN+rVV10": 1.52, "r²SCAN": 1.53, "rev-vdW-DF2": 1.4, "PBE0-D3(BJ)": 1.58}, "r²SCAN+rVV10": {"zero-point_energies_to_add_eV": {"before the top": 0.06, "top": -0.02, "products": 0.06}, "top's_imaginary_wavenumber_with_the_rest_of_the_film_held_per_cm": 261, "each_step's_start,_saddle_and_end_over_the_path's_start,_at_the_search's_settings,_eV": [[0.0, 1.48, 1.42], [1.42, 1.47, 0.6]], "bare_film": {"M's_neighbours_Å": "O 1.62, O 1.63, O 1.63, C 1.84", "X's_neighbours_Å": "Si 1.63, Si 1.63", "angles_at_X_from_M_degrees": [132], "distances_Å": {"M–X": 1.63}, "Bader_charges": {"M": 3.16, "X": -1.64}, "gap_at_Γ_eV": {"r²SCAN+rVV10": 5.89, "PBE0-D3(BJ)": 7.6}}, "before the top": {"distances_Å": {"M–X": 1.64, "M–Y": 3.36, "Y–H": 0.97, "X–H": 1.82}, "Bader_charges": {"M": 3.15, "X": -1.63, "Y": -1.2, "H": 0.64}, "Y's_neighbours_Å": "H 0.97, C 1.42", "gap_at_Γ_eV": {"r²SCAN+rVV10": 5.3, "PBE0-D3(BJ)": 7.25}}, "top": {"distances_Å": {"M–X": 1.82, "M–Y": 1.87, "Y–H": 1.51, "X–H": 1.04}, "Bader_charges": {"M": 3.15, "X": -1.55, "Y": -1.32, "H": 0.67}, "gap_at_Γ_eV": {"r²SCAN+rVV10": 5.43, "PBE0-D3(BJ)": 7.33}}, "products": {"distances_Å": {"M–X": 3.6, "M–Y": 1.65, "Y–H": 1.83, "X–H": 0.97}, "Bader_charges": {"M": 3.14, "X": -1.48, "Y": -1.4, "H": 0.66}, "Y's_neighbours_Å": "C 1.43, Si 1.65", "gap_at_Γ_eV": {"r²SCAN+rVV10": 5.97, "PBE0-D3(BJ)": 7.72}}, "atoms_about_M_at_the_top_Å": "Si(M) 0.00 0.00 0.00; O 0.31 0.16 -1.60; O -1.39 0.99 0.03; O(X) 0.65 1.12 1.28; C -0.74 -1.57 0.66; O(Y) 1.76 -0.57 0.32; H(H) 1.52 0.56 1.30; H -1.43 -1.98 -0.08; H -1.33 -1.36 1.56; H 0.00 -2.34 0.91; C 2.85 -0.18 -0.48; H 2.70 -0.48 -1.52; H 3.02 0.91 -0.47; Si 0.48 2.74 1.67; H 2.33 -2.69 0.89; C 0.33 3.78 0.17; H 3.76 -0.66 -0.10; O -0.83 2.83 2.61; H 0.86 -0.63 3.88; O 1.84 2.99 2.52; H 3.89 0.74 2.09; H 1.81 0.86 4.06", "rates": {"25 °C": {"log10_prefactor_per_s": 13.0, "log10_rate_once_there_per_s": -12.6, "log10_rate_at_1_bar_per_s": -12.8, "its_range_over_the_methods": [-17.9, -12.1], "free_energy_of_reaction_eV": 0.62}, "400 °C": {"log10_prefactor_per_s": 12.3, "log10_rate_once_there_per_s": 0.9, "log10_rate_at_1_bar_per_s": -3.4, "its_range_over_the_methods": [-5.9, -3.2], "free_energy_of_reaction_eV": 1.27}, "900 °C": {"log10_prefactor_per_s": 12.0, "log10_rate_once_there_per_s": 5.5, "log10_rate_at_1_bar_per_s": -0.1, "its_range_over_the_methods": [-1.5, 0.0], "free_energy_of_reaction_eV": 2.09}}}}, {"cell": 3, "atoms_M_and_X": [22, 60], "chosen_for": "a low top", "outcome": "The path has one saddle.", "over_the_free_gas_and_the_bare_film_eV": {"before the top": {"r²SCAN+rVV10": -0.58, "r²SCAN": -0.29, "rev-vdW-DF2": -0.56, "PBE0-D3(BJ)": -0.54}, "top": {"r²SCAN+rVV10": 0.98, "r²SCAN": 1.3, "rev-vdW-DF2": 0.92, "PBE0-D3(BJ)": 1.08}, "products": {"r²SCAN+rVV10": -0.25, "r²SCAN": 0.06, "rev-vdW-DF2": -0.21, "PBE0-D3(BJ)": -0.2}}, "barrier_eV": {"r²SCAN+rVV10": 1.56, "r²SCAN": 1.59, "rev-vdW-DF2": 1.48, "PBE0-D3(BJ)": 1.62}, "r²SCAN+rVV10": {"zero-point_energies_to_add_eV": {"before the top": 0.04, "top": -0.02, "products": 0.05}, "top's_imaginary_wavenumber_with_the_rest_of_the_film_held_per_cm": 58, "bare_film": {"M's_neighbours_Å": "O 1.62, O 1.64, O 1.65, C 1.84", "X's_neighbours_Å": "Si 1.64, Si 1.64", "angles_at_X_from_M_degrees": [127], "distances_Å": {"M–X": 1.64}, "Bader_charges": {"M": 3.14, "X": -1.64}, "gap_at_Γ_eV": {"r²SCAN+rVV10": 5.89, "PBE0-D3(BJ)": 7.6}}, "before the top": {"distances_Å": {"M–X": 1.66, "M–Y": 3.68, "Y–H": 0.97, "X–H": 1.94}, "Bader_charges": {"M": 3.14, "X": -1.64, "Y": -1.19, "H": 0.63}, "Y's_neighbours_Å": "H 0.97, C 1.42", "gap_at_Γ_eV": {"r²SCAN+rVV10": 5.43, "PBE0-D3(BJ)": 7.45}}, "top": {"distances_Å": {"M–X": 1.92, "M–Y": 1.85, "Y–H": 1.53, "X–H": 1.03}, "Bader_charges": {"M": 3.13, "X": -1.54, "Y": -1.34, "H": 0.66}, "gap_at_Γ_eV": {"r²SCAN+rVV10": 5.44, "PBE0-D3(BJ)": 7.37}}, "products": {"distances_Å": {"M–X": 3.23, "M–Y": 1.66, "Y–H": 1.72, "X–H": 0.98}, "Bader_charges": {"M": 3.14, "X": -1.49, "Y": -1.38, "H": 0.65}, "Y's_neighbours_Å": "C 1.43, Si 1.66", "gap_at_Γ_eV": {"r²SCAN+rVV10": 5.84, "PBE0-D3(BJ)": 7.6}}, "atoms_about_M_at_the_top_Å": "Si(M) 0.00 0.00 0.00; O 1.04 -0.82 -0.98; O -1.20 0.18 -1.21; O(Y) 0.83 -0.70 1.49; C 0.28 1.80 0.35; O(X) -1.36 -0.90 1.01; H(H) -0.62 -1.15 1.67; H 0.37 2.32 -0.60; H -0.58 2.26 0.85; H 1.17 2.03 0.95; C 1.36 0.05 2.57; Si 2.67 -0.87 -0.98; H 0.61 0.75 2.99; H 2.24 0.63 2.26; Si -2.91 -0.38 1.45; O -3.48 0.28 0.09; H 1.66 -0.65 3.37; H 3.23 -1.92 1.16; C -2.77 0.84 2.82; H -1.08 -1.98 3.87; O -3.78 -1.64 1.91", "rates": {"25 °C": {"log10_prefactor_per_s": 12.5, "log10_rate_once_there_per_s": -13.8, "log10_rate_at_1_bar_per_s": -13.8, "its_range_over_the_methods": [-17.9, -12.6], "free_energy_of_reaction_eV": 0.32}, "400 °C": {"log10_prefactor_per_s": 11.8, "log10_rate_once_there_per_s": 0.2, "log10_rate_at_1_bar_per_s": -3.3, "its_range_over_the_methods": [-5.7, -2.9], "free_energy_of_reaction_eV": 0.95}, "900 °C": {"log10_prefactor_per_s": 11.6, "log10_rate_once_there_per_s": 4.9, "log10_rate_at_1_bar_per_s": 0.1, "its_range_over_the_methods": [-1.3, 0.3], "free_energy_of_reaction_eV": 1.74}}}}], "run_times": ["r²SCAN+rVV10 relaxation of the film alone, in VASP, 3 runs (143 atoms): 249 to 513 s each on 16 vCPUs (Intel Xeon).", "a search for the reaction's paths with the learned potential PET-MAD and D3(BJ), 3 runs (149 atoms): 3,963 to 4,326 s each on 8 vCPUs (Intel Xeon).", "r²SCAN+rVV10 search for the saddle and its two sides, in VASP, with the learned potential PET-MAD choosing the steps, 6 runs (149 atoms): 1,663 to 4,163 s each on 16 vCPUs (AMD EPYC, Intel Xeon).", "r²SCAN+rVV10 relaxation of the products, in VASP, with the learned potential PET-MAD choosing the steps, 6 runs (149 atoms): 203 to 473 s each on 16 vCPUs (AMD EPYC).", "single points in r²SCAN+rVV10, then rev-vdW-DF2, then r²SCAN, then PBE0-D3(BJ), in VASP, 22 runs (6 to 149 atoms): 226 to 1,577 s each on 16 vCPUs (AMD EPYC, Intel Xeon).", "r²SCAN+rVV10 vibrations of the reacting atoms, by finite differences, in VASP, 24 runs (143 to 149 atoms): 592 to 2,932 s each on 16 vCPUs (AMD EPYC, Intel Xeon).", "r²SCAN+rVV10 single points with no spin, opposed spins and as a triplet, in VASP, 12 runs (149 atoms): 549 to 1,280 s each on 16 vCPUs (AMD EPYC, Intel Xeon).", "r²SCAN+rVV10 relaxation of the film once the gas is taken out, in VASP, with the learned potential PET-MAD choosing the steps, 6 runs (143 atoms): 346 to 786 s each on 16 vCPUs (AMD EPYC, Intel Xeon).", "r²SCAN+rVV10 relaxation and vibrations of the free gas, in VASP (6 atoms): 964 s on 16 vCPUs (AMD EPYC)."]}